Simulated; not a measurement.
{"formula": "Ti2Co6B", "space_group": "Fm-3m", "property": "surface energy and work function", "of": {"face": "(1 1 0)", "termination": "2 Co, with Ti2Co2B at 1.23 Å beneath it as cut"}, "method": {"name": "r²SCAN on a slab", "program": "dft", "known_error": "In our r²SCAN tests on four faces of Fe and Ni, work functions were 0.25 to 1.0 eV too low, and Fe's mean surface energy matched measurement; other magnets' are untested."}, "notes": ["The slab was started in the crystal's magnetic order, and no other was tried at the face.", "The surface stress is rough: in our test on one face of a metal, it went from 0.8 to 1.9 N/m with the mesh and the thickness.", "The moments are sizes, for each element's outermost atoms, however deep those lie. Each is within a sphere whose radius is about 0.4 of its atom's shortest bond, so a change in that bond at the face changes the value by that alone.", "The cut parts a slightly buckled plane of atoms, and a face that ends in the whole plane can have very different values.", "The cut breaks 31.9 Co–Co (2.70 Å), 31.9 Ti–Co (2.58 Å) and 10.6 Co–B (1.91 Å) bonds per nm², for the two new faces together.", "The slab is bare and stoichiometric. A learned potential (PET-OMat) chose its cut and starting positions, from which r²SCAN relaxed it. A reconstruction may have been missed, and no other thickness was tried.", "The remaining notes are on the crystal's structure and ground state.", "r²SCAN puts the magnetic metals Cr, Fe and Co too low in energy beside many of their compounds, so one that has been made can seem unstable, most of all where that element is among its competing phases.", "r²SCAN can give a metal moments that are too large, or that the real one lacks, and can choose the wrong order."], "values": {"surface_energy_J_per_m2": 2.97, "work_function_eV": 4.61, "tensile_surface_stress_averaged_over_directions_N_per_m": 2.4, "outer_atoms_move_out_from_slab_middle_A": {"Co": -0.15}, "moment_within_spheres_of_topmost_atoms_μB": {"Co": 1.73, "Ti": 0.66}, "their_moment_within_spheres_in_the_crystal_μB": {"Co": 0.77, "Ti": 0.46}}, "structure": {"cell": {"a": 7.291}, "sites": [["Ti", "8c", 0.25, 0.25, 0.25], ["Co", "24e", 0.2618, 0, 0], ["B", "4a", 0, 0, 0]], "relaxed_in": "r²SCAN", "starting_structure": "a calculated one from the Open Quantum Materials Database", "slab": {"atoms": 36, "thickness_A": 10.3, "surface_cell": {"a": 5.16, "b": 7.29, "gamma": 90.0}}}, "ground_state": {"method": "r²SCAN", "program": "dft", "energy_above_hull_meV_per_atom": 50, "magnetic_order": "ferrimagnetic"}, "run_times": {"this_property": ["The learned potential PET-OMat, first guess at the structure, which DFT may not use (9 atoms): 8 s on 4 vCPUs (Intel Xeon).", "The learned potential PET-OMat, screening and relaxations of candidate slabs, 3 runs (at most 96 atoms): from 33 s (1 face) to 79 s (7 faces) on 16 vCPUs, summing to 2.6 min.", "r²SCAN relaxation in a fixed cell, 4 runs (spin-polarised, cell with vacuum): from 41 s (27 atoms, 49 k-points, 5 steps) to 9.5 min (54 atoms, 28 k-points, 6 steps) on 16 vCPUs (Intel Xeon), summing to 13 min.", "r²SCAN single point, 5 runs (spin-polarised): from 45 s (27 atoms, 121 k-points, cell with vacuum) to 7.9 min (54 atoms, 66 k-points, cell with vacuum) on 16 vCPUs (Intel Xeon), summing to 16 min.", "r²SCAN single point, 3 runs (9 atoms, spin-polarised): from 3.7 min (1,936 k-points) to 7.6 min (2,288 k-points) on 4 vCPUs (Intel Xeon), summing to 16 min.", "Together these used 9.4 vCPU-hours.", "These runs were for 4 cuts of its faces together."]}}